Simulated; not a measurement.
{"formula": "NiNb2O6", "space_group": "Pbcn", "property": "relaxed structure and ground state", "method": {"name": "PBEsol", "program": "VASP 6.6.1", "in_general": "The crystal is relaxed with density functional theory in VASP, a plane-wave PAW code, using PBEsol, a GGA functional, with spin. DFT starts from a learned potential's guess (PET-MAD or PET-OMat) where that lies near the starting structure, and from the starting structure too where the guess goes far. A few collinear magnetic orders are tried wherever a moment survives, and the relaxation keeps the starting symmetry unless such an order lowers it. All this is at 0 K, for perfectly ordered crystals, without zero-point energy, spin–orbit coupling, a Hubbard U or long-range dispersion forces. VASP gives the energies, forces and stresses, and our own optimiser moves the atoms and the cell, with the stress corrected for the finite cutoff."}, "caution": "Some of these results are doubtful; see the notes after them.", "values": {"volume_Å3_per_atom": 10.92, "density_g_per_cm3": 5.75, "formation_energy_eV_per_atom": -2.28, "band_gap_eV": 1.16, "least_direct_gap_eV": 1.21, "magnetic_order": "antiferromagnetic", "net_spin_moment_μB_per_formula_unit": 0.0, "largest_atomic_spin_moment_μB": 1.49}, "structure": {"cell": {"a": 13.929, "b": 5.649, "c": 4.996}, "sites": [["Ni", "4c", 0, 0.1495, 0.25], ["Nb", "8d", 0.1581, 0.3187, 0.7416], ["O", "8d", 0.0771, 0.1152, 0.9141], ["O", "8d", 0.0927, 0.3901, 0.4144], ["O", "8d", 0.2438, 0.3786, 0.0719]], "relaxed_in": "PBEsol", "starting_structure": "a measured one from the Crystallography Open Database", "before_relaxation": {"space_group": "Pbcn", "cell": {"a": 14.032, "b": 5.687, "c": 5.033}, "sites": [["Ni", "4c", 0, 0.1554, 0.25], ["Nb", "8d", 0.1591, 0.319, 0.745], ["O", "8d", 0.079, 0.117, 0.912], ["O", "8d", 0.094, 0.391, 0.425], ["O", "8d", 0.243, 0.378, 0.078]]}}, "measured": ["Measured at an unlisted temperature: a = 14.032 Å, b = 5.687 Å and c = 5.033 Å (Wichmann and Müller-Buschbaum, Zeitschrift für anorganische und allgemeine Chemie, 1983; COD 2002316). The relaxed volume is 2.1% smaller. In the measured cell, the relaxed fractional coordinates put every atom within 0.06 Å of its measured place."], "notes_on_the_results": {"notes": ["Relaxed NiNb₂O₆: space group Pbcn, 36 atoms in the primitive cell, 10.92 Å³ per atom, 5.75 g/cm³", "Neighbours: Ni has 6 O (2 at 2.00, 2 at 2.02 and 2 at 2.05 Å) [NiO₆ octahedron, angles 83 to 97°]. Nb has 6 O at 1.83 to 2.25 Å [NbO₆ octahedron, uneven bonds, angles 77 to 106°]. O1 has 1 Nb at 1.83 Å and 2 Ni at 2.00 and 2.02 Å. O2 has 2 Nb at 1.91 and 2.07 Å and 1 Ni at 2.05 Å. O3 has 3 Nb (1 at 1.96, 1 at 2.06 and 1 at 2.25 Å). The shortest Ni–Ni distance is 3.02 Å, Nb–Nb 3.23 Å and Ni–Nb 3.43 Å.", "Formation energy: −2.280 eV per atom, from ferromagnetic fcc Ni (space group Fm-3m), bcc Nb (space group Im-3m) and O₂ molecules.", "Magnetism: undecided, since the lowest states are too close to rank with confidence. One has a net moment of 2.0 μB per formula unit, and the results here are for another, which is antiferromagnetic, with no net moment. Spins are parallel out to 5.65 Å, and opposed in all of the Ni–Ni pairs at 7.49 Å and in all at 7.52 Å. The spins form alternating (100) layers, 7.0 Å apart. The moments within atomic spheres, whose radii are about 0.4 of each atom's shortest bond and so grow with it, are Ni ±1.49, O1 ±0.09, O2 ±0.04 μB.", "No state is clearly lower than this one, of those found from 12 collinear starts. On the structure relaxed from parallel spins, rougher runs with fewer k-points give the states these energies in meV per Ni, by the share of Ni–Ni pairs that are opposed: none at 3.02 Å, all at 4.68 Å, none at 5.00 Å and half at 7.49 Å, −2.1; none at 3.02 Å, none at 4.68 Å, none at 5.00 Å and half at 7.49 Å, −0.6; parallel, 0; this order (none at 3.02 Å, none at 4.68 Å, none at 5.00 Å and all at 7.49 Å), +0.6; all at 3.02 Å, all at 4.68 Å, none at 5.00 Å and half at 7.49 Å, +3.5. With the full k-points, and relaxed only where that promised a gain, this state lies 0.3 meV per Ni below parallel spins. Relaxing this order promised next to no gain, so its structure is the one to which the parallel start relaxed. The gap depends on the order: in PBEsol and on the same k-points, the other state, with a net moment of 2.0 μB per formula unit, has a gap that is 0.06 eV narrower. The list leaves out further states, from +1.8 up.", "Band gap (PBEsol): 1.16 eV, indirect, from a point near k = (0.16, 0, 0.31) to Γ. The least direct gap is 1.21 eV, at a point near k = (0.27, 0, 0.26). Here k is in the reciprocal axes of the conventional cell."]}, "run_times": {"this_calculation": ["The learned potential PET-OMat, first guess at the structure, which DFT may not use (36 atoms): 10 s on 4 vCPUs (AMD EPYC).", "VASP, PBEsol single point, 21 runs: from 1.7 min (36 atoms, 12 k-points, spin-polarised, light settings) to 65 min (72 atoms, 36 k-points, spin-polarised) on 32 vCPUs, summing to 5.8 h.", "The learned potential PET-OMat, finite-difference Hessian to precondition DFT's relaxation (36 atoms): 13 s on 4 vCPUs (AMD EPYC).", "VASP, PBEsol relaxation (36 atoms, 12 k-points, spin-polarised, 4 steps): 15 min on 32 vCPUs (Intel Xeon).", "VASP, PBEsol single point with band energies (36 atoms, 72 k-points, bands at 158 k-points, spin-polarised): 50 min on 32 vCPUs (Intel Xeon).", "Together these used 220 vCPU-hours."]}}